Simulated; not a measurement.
{"material": "amorphous Al₂Ti₂O₇ on GaN", "family": "amorphous insulators on GaN and silicon carbide", "design": {"channel": "GaN", "host": "Ti", "guest": "Al", "share": 0.5, "nitrogen": 0}, "what": "band alignment of amorphous Al₂Ti₂O₇ on GaN(0001)", "method": "The line-up is the mean of 10 stacks in r²SCAN, and the insulator's edges are the median of 6 vibrating cells in dielectric-dependent PBE0. All were quenched with the learned potential PET-MAD. The channel's edges are HSE06's, with spin–orbit coupling. The code is our DFT code, but for the channel's lattice and spin–orbit shift and the permittivity, which are VASP's. The interfaces are abrupt, with no interlayer. A stack has a gap if r²SCAN gives it over 0.3 eV at its one k-point. The others are averaged in, and the barriers are unsound if they are the majority. The optical permittivity is from r²SCAN in VASP.", "check_against_measurements": {"summary": "Barriers for holes were compared with 18 photoemission values from three groups, mostly of simple oxides on GaN. A change of insulator within one group's values was 0.63 eV off, against 1.03 eV for predicting no change, but among the metal oxides alone it was hardly better than predicting no change. Barriers for electrons failed the same check (1.6 eV off, no better than no change), and oxynitrides, the interface's own dipole and the other properties are unchecked.", "properties": {"barrier for holes": {"bar": "missed, with an error in a change of 0.63 eV, where 0.5 was allowed and predicting no change gives 1.03", "least_change_taken_as_resolved": "0.65 eV"}}, "failed": {"barrier for electrons": "an error in a change of 1.63 eV, against a bar of 0.50 and 1.60 for predicting no change"}}, "known_limit": "Against 12 measured cases on GaN and SiC, ten of this method's conduction edges were within about 0.8 eV, as often high as low. MgO's was about 3 eV too low, and that of an oxide of Al and Ti 1.5 eV too high. So a change in the barrier for electrons between insulators was no better than predicting none.", "caveats": ["By our own rule, a cell is partly crystallised if its cations' strongest Bragg peak is over half a perfect crystal's. Glassy ones have 0.15 to 0.4 of it, and some lie between.", "The hybrid's gaps of these glasses can miss those of real films by about 2 eV either way. Silica's is 9.9 eV against a measured 8.9 (Afanas'ev and Stesmans, 2000), and MgO's barriers on GaN are 2.3 eV for holes and 0.1 for electrons, against a measured 1.2 and 2.8 (Supardan and colleagues, 2019)."], "why_null": "On GaN, this method put the conduction edge about 3 eV too low for MgO, and 1.5 eV too high for an oxide of Al and Ti, so it gives no barrier for electrons for insulators like those.", "against_photoemission": "This very pair wasn't compared. In the check's Al₀.₆₄Ti₀.₃₆O₁.₆₈ on GaN, the insulator's conduction edge over the channel's valence edge is 1.55 eV above one group's measured value, and the barrier for holes is 0.66 eV above one group's measured value. This design may miss by another amount.", "percent_of_stacks_with_a_gap": 100.0, "channel_gap_ev": 3.154, "values": {"electron_barrier_ev": null, "hole_barrier_ev": 1.243, "insulator_gap_ev": 5.569, "density_g_cm3": 3.139, "optical_permittivity": 3.646}, "standard_errors_of_sampling": {"electron_barrier_ev": null, "hole_barrier_ev": 0.107, "insulator_gap_ev": 0.058, "density_g_cm3": 0.051, "optical_permittivity": 0.073}, "partly_crystallised_but_counted_with_the_rest": {"stacks": "0 of 10", "cells_of_the_glass": "0 of 6"}, "definitions": "The barrier for holes is the channel's valence edge less the insulator's, and that for electrons is the insulator's conduction edge less the channel's. By our own rule, the glass's valence edge passes over one filled level for every 20 anions, which in oxides usually puts it 0.2 to 0.7 eV under the highest, and with nitrogen can put it further. Its conduction edge passes over up to as many empty levels that are spread over fewer than ten atoms.", "run_times": ["r²SCAN and HSE06 on the channel's crystal in our DFT code (4 atoms): 11 s on 16 vCPUs (Intel Xeon).", "melt, quench and vibrations of the glass with PET-MAD, 6 runs (110 atoms): 818 to 1,363 s each on 4 vCPUs (Intel Xeon).", "r²SCAN relaxation of the glass in our DFT code, 6 runs (110 atoms): 114 to 442 s each on 16 vCPUs (AMD EPYC, Intel Xeon).", "levels of the glass in our DFT code, once with HSE06 and twice with dielectric-dependent PBE0, 6 runs (110 atoms): 258 to 387 s each on 16 vCPUs (AMD EPYC, Intel Xeon).", "melt and quench of the insulator on the channel with PET-MAD, 10 runs (298 atoms): 894 to 2,779 s each on 16 vCPUs (AMD EPYC, Intel Xeon).", "r²SCAN relaxation of the stack in our DFT code, 10 runs (388 atoms): 297 to 1,218 s each on 16 vCPUs (AMD EPYC, Intel Xeon)."]}